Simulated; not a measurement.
{"step": "Al(N(CH3)2)* + H* → Al* + HN(CH3)2*", "face": "Al₃Ta(110)", "about": "Part of a network of reactions for the thermal atomic layer deposition of Al3Ta on itself. The slab was cut from the crystal at rev-vdW-DF2's lattice (a = 3.846, c = 8.550 Å), and is 8.1 Å thick, with its lowest 57% of atoms held and Al outermost. In rev-vdW-DF2 it had the lowest surface energy of 23 endings of 9 low-index faces that aren't polar, each in its smallest cell, at chemical potentials midway between those of the film's equilibria with its two neighbouring solids. In rev-vdW-DF2's tests of this slab with Cl, CO and an adatom, a finer k-mesh than the energies' moved an energy of adsorption by up to 0.01 eV (0.7%), a wider cell (where the site was the same) by 0.01 eV (0.6%), and more held layers by 0.04 eV (2.3%), where the percentages are of those energies' mean size.", "method": "Plane-wave PAW DFT in our DFT code. rev-vdW-DF2 made the structures and vibrations, from starts that learned potentials proposed, and r²SCAN+rVV10, optB88-vdW and RPBE are single points on those structures. optB88-vdW is close kin to rev-vdW-DF2, so their agreement shows little, and RPBE has no dispersion, so it binds large fragments too weakly. A star marks what is adsorbed. Each fragment is alone in its cell on a clean face, where a film that grows is crowded and rough. Energies are electronic, with no zero-point energy unless they say so. The slab is Al66Ta18, with its lowest 48 atoms held, in a cell of 1.40 nm² by 25 Å, with a dipole correction. Its k-mesh is 2×2 shifted for structures and 3×3 for energies, which are extrapolated from a Gaussian smearing of 0.2 eV. Each energy had a search for lower electronic states. rev-vdW-DF2's also tested for a magnet, and the other methods have spin only where it found one. Wavenumbers are with the slab held still, so by the reduced mass the stretch of a bond to one of its atoms is too low, by up to about half where that atom is much the lighter. Reactants and products are each at their lowest found, and apart, from runs that aren't among those timed here. Atoms count as bonded within 1.22 times the sum of their covalent radii plus 0.1 Å, and hollows of different stacking aren't told apart.", "search": "The learned potential PET-MAD began 36 scans and 80 guesses with the bonds half made, and refined the lowest, which it also tried at 24 other places. Another learned potential climbed from 32 copies of the lowest tops. DFT tried 2 of the lowest paths, and a lower one may exist. Moves between sites and conformers are taken to be faster than the step. One calculator jumped between all these structures, which is the likely cause of any warning on its trajectory's energy.", "known_errors": ["Against 15 barriers of small molecules on Ru, Rh, Ir and NiAl, derived from measurements (three are those of functionals that match molecular beams, one of them RPBE), the mean absolute error was 0.41 eV (46% of the mean size) in rev-vdW-DF2, 0.50 (55%) in r²SCAN+rVV10, 0.35 (39%) in optB88-vdW and 0.16 (18%) in RPBE. On average rev-vdW-DF2 put the 7 from the gas 0.56 eV (77%) too low, the 5 splittings on the surface 0.29 eV (31%) too low and the 3 recombinations 0.28 eV (22%) too high. In rev-vdW-DF2, 29 differences between them of over 0.2 eV (0.87 on average) were 58% off, and 86% had the right sign. So rev-vdW-DF2 missed our pass mark (0.2 eV and 25%, with differences under 50% off and 85% right in sign). RPBE met it. Trends between faces are barely tested. No measured case had a halogen, a precursor or a large ligand, or was on Mo or a silicide.", "In all 26 whole reactions that were checked against tabulated enthalpies (of metal halides, carbonyls and RuO₄), all four methods put the way from the gaseous precursor to the film too far uphill, by a mean 1.6 to 1.9 eV a molecule (47% to 57% of the mean size). Their spread doesn't show this error, and how it's shared among the steps is unknown.", "A random 162 steps were searched again on PET-MAD alone, about three times as hard and from another seed. In rev-vdW-DF2 its top was over 0.1 eV lower (about 14% of a typical barrier) in 24, and that much higher in 11. Only 10 of the lower ones were converged saddles that lead to the products, and those were at most 0.5 eV lower.", "As a test of the program alone, VASP made r²SCAN+rVV10 single points on the same structures for 1099 steps of smaller fragments without spin. Its barriers differed from our DFT code's by a mean 0.004 eV (0.6% of their mean size), and by at most 0.03."], "outcome": "The top is a saddle that was converged on DFT's forces, with a negative curvature along its mode. DFT relaxations from its two sides gave the structures before and after it. Those could stop at 0.05 eV/Å, so either may be a shelf and no true minimum.", "top_above_the_reactants_eV": {"rev-vdW-DF2": 1.0, "r²SCAN+rVV10": 1.09, "optB88-vdW": 1.03, "RPBE": 1.0, "range": "0.09 eV, 9% of their mean size (0.09 eV without RPBE)"}, "reaction_energy_eV": {"rev-vdW-DF2": -0.33, "r²SCAN+rVV10": -0.38, "optB88-vdW": -0.27, "RPBE": -0.52, "range": "0.25 eV, 67% of their mean size (0.11 eV without RPBE)", "signs": "agree"}, "rates": {"about": "By transition-state theory, at kT/h over the highest in free energy of the top and the two sides, with no tunnelling, diffusion or count of equivalent paths. Where two fragments meet, a constant is per site, and is to be multiplied by both coverages. The adsorbate's atoms vibrate harmonically on a rigid slab, with imaginary modes and those under 50 cm⁻¹ raised to that, which understates the entropy of what is loosely bound.", "°C": [200, 300, 400], "forward": {"rev-vdW-DF2_zero_point_change_to_the_top_eV": -0.06, "rev-vdW-DF2_prefactor_over_the_top_at_300_°C_per_s": "8.9e+13", "log10_rate_constant_per_s": {"rev-vdW-DF2": [3.9, 5.7, 7.0], "r²SCAN+rVV10": [2.9, 4.9, 6.3], "optB88-vdW": [3.6, 5.5, 6.8], "RPBE": [3.9, 5.7, 7.0], "range": [1.0, 0.8, 0.7], "range_without_RPBE": [1.0, 0.8, 0.7]}}, "backward": {"rev-vdW-DF2_zero_point_change_to_the_top_eV": -0.24, "rev-vdW-DF2_prefactor_over_the_top_at_300_°C_per_s": "6.0e+12", "log10_rate_constant_per_s": {"rev-vdW-DF2": [1.1, 3.2, 4.7], "r²SCAN+rVV10": [-0.4, 1.9, 3.6], "optB88-vdW": [1.5, 3.5, 5.0], "RPBE": [-0.9, 1.5, 3.3], "range": [2.4, 2.0, 1.7], "range_without_RPBE": [1.9, 1.6, 1.4]}}}, "in_rev-vdW-DF2": {"apart": {"Al(N(CH3)2)*": "Al to 4 Al and 1 Ta; N to 1 Al", "H*": "H to 2 Al", "Al*": "Al to 5 Al", "HN(CH3)2*": "N to 1 Al"}, "along_the_path": {"before": {"eV_against_the_top_on_the_structures_mesh": -1.76, "parting_Al1–N6_Å": 1.98, "forming_N6–H11_Å": 2.9, "bonded": "Al to 4 Al and 1 Ta; N to 1 Al"}, "top": {"eV_against_the_top_on_the_structures_mesh": 0.0, "parting_Al1–N6_Å": 3.07, "forming_N6–H11_Å": 1.64, "bonded": "Al to 3 Al and 1 Ta; N to 1 Al"}, "after": {"eV_against_the_top_on_the_structures_mesh": -1.37, "parting_Al1–N6_Å": 4.43, "forming_N6–H11_Å": 1.03, "bonded": "Al to 5 Al; N to 1 Al"}}, "at_the_top": {"bonds_to_the_slab_Å": {"Al1–Al(s)": [2.58, 2.74, 3.13], "Al1–Ta(s)": [2.77], "N6–Al(s)": [1.94]}, "own_bonds_Å": {"C2–N6": 1.46, "N6–C7": 1.46, "Al1–H11": 1.72}, "bader_charge_e": -0.43, "bader_charges_e": {"Al1": 0.57, "C2": 0.32, "N6": -1.23, "C7": 0.32}, "work_function_eV": {"clean": 4.01, "with_it": 3.94}, "d_band_centre_of_the_bonded_atoms_when_clean_eV": 0.47, "largest_move_of_a_slab_atom_Å": 0.22, "wavenumbers_cm-1": "956i 59 65 101 121 173 182 201 211 235 261 336 473 695 905 1030 1061 1104 1139 1210 1356 1380 1415 1416 1428 1432 1448 2869 2880 2920 2931 2969 2972", "structure_Å": "Al1 0.00 0.00 1.34; C2 3.08 -1.40 2.87; H3 4.01 -1.99 2.99; H4 3.34 -0.47 2.32; H5 2.73 -1.12 3.87; N6 2.05 -2.14 2.14; C7 1.62 -3.32 2.88; H8 0.77 -3.80 2.36; H9 2.43 -4.07 2.96; H10 1.29 -3.05 3.90; H11 0.77 -1.15 2.37; Ta(s) 0.76 -0.12 -1.32; Al(s) -1.96 -0.06 -1.10; Al(s) -0.65 2.18 0.11; Al(s) -0.63 -2.27 -0.06; Al(s) 2.16 -2.25 0.21"}}, "notes_on_the_results": {"doubts": ["The minimum just before the top, with the reactants side by side, lies 0.81 eV below them apart, so the barrier from there is that much higher."]}, "run_times": ["a search for a fragment's poses with the learned potential PET-MAD (94 atoms): 569 s on 16 vCPUs (AMD EPYC).", "a search for a step's saddles with the learned potential PET-MAD (95 atoms): 3,786 s on 16 vCPUs (AMD EPYC).", "rev-vdW-DF2 search for a saddle and its ends in our DFT code, with the learned potential PET-MAD choosing the steps (95 atoms): 935 s on 16 vCPUs (Intel Xeon).", "rev-vdW-DF2 relaxation of a slab in our DFT code (84 atoms): 35 s on 16 vCPUs (AMD EPYC).", "rev-vdW-DF2 single point on a slab in our DFT code, with a search for lower electronic states, 3 runs (84 to 95 atoms): 18 to 240 s each on 16 vCPUs (AMD EPYC).", "r²SCAN+rVV10 single point on a slab in our DFT code, with a search for lower electronic states, 2 runs (84 to 95 atoms): 126 to 278 s each on 16 vCPUs (AMD EPYC).", "optB88-vdW single point on a slab in our DFT code, with a search for lower electronic states, 2 runs (84 to 95 atoms): 29 to 49 s each on 16 vCPUs (AMD EPYC).", "RPBE single point on a slab in our DFT code, with a search for lower electronic states, 2 runs (84 to 95 atoms): 28 to 77 s each on 16 vCPUs (AMD EPYC, Intel Xeon).", "searches for saddles and their ends with a learned potential, and not DFT (95 atoms): 28 s on one shared H100.", "rev-vdW-DF2 force constants of an adsorbate by finite differences in our DFT code, 2 runs (95 atoms): 419 to 1,006 s each on 16 vCPUs (AMD EPYC)."]}